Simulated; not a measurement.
{"material": "amorphous SiO₂/largely crystalline HfO₂ with an oxide layer of 50% Al and 50% Tc", "family": "dipole layers between amorphous silica and largely crystalline hafnia", "design": {"dopant": "Tc", "codopant": "Al", "share": 50}, "added_cations_1e14_per_cm2": {"Al": 3.63, "Tc": 3.63}, "method": "Learned potentials made this structure. NEP89 quenched the two films, and PET-MAD relaxed them, and then, with every mass set to 25 u, melted the middle of the stack at 5000 K, held it at 3200 K for 4.5 ps, cooled it to 1400 K in 9 ps and then to 100 K, and relaxed it. r²SCAN at 500 eV (PAW, Γ point, dipole correction) then relaxed it for up to 12 steps, towards 0.12 eV/Å. Atoms tagged 0 stayed where the potentials put them, and those tagged 2 moved as one body. The undoped stacks' and crystalline oxides' values were calculated beforehand in the DFT code, with the same PAW files. A threshold shift is the vacuum step of a blank, which is the same stack with a layer of HfO₂, less this stack's. In trials with Tc alone, no chain of bonds joined the silica to the hafnia in 8 of 11 cells. The shift of such a cell is that of two separate faces with the oxide between them, and not of a bonded gate stack.", "check_against_measurements": "This method missed its check: for six elements, differences between mean shifts were 0.32 V off, where 0.25 was allowed and predicting no change gives 0.44. That supports a large change's direction, and not its size. The other quantities are unchecked. Measured with Al alone, in other stacks: +40 mV for each 10¹⁴/cm² (Suarez-Segovia et al., IEEE Electron Device Letters), and +0.12 V for 0.56 nm of its oxide (Zheng et al., IEEE Transactions on Electron Devices, 2022). No measured shift was compared for Tc.", "limits": "There is no silicon channel, gate metal or fixed charge, and the layer was put at the interface by hand. The potentials have no explicit long-range electrostatics. PET-MAD's energies favour large dipoles more than r²SCAN's do, so it probably exaggerates differences between layers. The slab's free faces can set its gap. The melt's height is fixed by an assumed volume for each oxide, which the added thickness mostly repeats.", "note": "This is one small glass. Its step scatters from glass to glass by 0.6 to 1.2 V, depending on the layer, so only the mean of many is a prediction. A state's shares are as the DFT code divides it among the atoms, and another division would give other shares.", "zero_of_the_shifts": "The blank only adds HfO₂ to HfO₂, which should shift nothing, yet its vacuum step lies 0.26 ± 0.05 V from that of the stack with no layer, for an unknown cause. So the zero of these shifts is unsure by about that much, and those from the blank were mostly more negative than the measured ones.", "r2SCAN": {"vacuum_step_hafnia_less_silica_eV": -0.518, "slab_gap_eV": 1.184, "highest_filled_state_shares": {"O": 0.96, "Si": 0.0, "Hf": 0.04, "Tc": 0.0, "Al": 0.0}, "lowest_empty_state_shares": {"O": 0.48, "Si": 0.0, "Hf": 0.02, "Tc": 0.49, "Al": 0.01}, "threshold_shift_V": -1.052, "largest_force_left_eV_per_angstrom": 0.525, "dopants": {"Al": {"effective_coordination_number": 4.18, "oxygen_bond_angstrom": 1.787, "share_of_its_oxygens_on_Si": 0.0, "share_of_its_oxygens_on_Hf": 0.88}, "Tc": {"effective_coordination_number": 3.95, "oxygen_bond_angstrom": 1.729, "share_of_its_oxygens_on_Si": 0.06, "share_of_its_oxygens_on_Hf": 0.44}}, "Si_O_Si_bridges": 47, "oxygens_on_one_Si": 2, "O_O_bonds": 0}, "structure_from_the_learned_potentials": {"cell_angstrom": [10.5, 10.5, 30.0], "elements": "O Si Si O O Si Si O O Si O O O O O O Si Si O O O O O Si O O O O O Si O O Si Si Si O O O O O Si O Si O O Si O Si O O O O O O Si Si Si O Si O Si O O O O O Si Si Si O O O O O O O Hf O O Hf Hf O Hf O Hf O O Hf O O O Hf O O Hf O Hf O O Hf O O O O Hf O O O Hf Hf O O O Hf O Hf O Hf O O O Hf O Hf O Hf O O O Hf O O Hf O O Hf O Hf O O O Hf O O Tc O O Al O O Tc O O O Al O O O Tc O O O O O Tc Al O O O Al O O", "tags": "0111011010010010000011001111000001011000110100110100011000110100110110001221211212112121121222211112112222122112222121112112211212111221221121221111111111111111111111111111", "positions_angstrom": [[3.617, 1.126, 7.139], [0.282, 0.763, 11.282], [7.908, 0.743, 11.58], [7.968, 0.854, 9.957], [2.63, 7.328, 5.312], [6.974, 5.658, 11.344], [3.152, 1.406, 11.244], [6.095, 4.151, 5.549], [7.028, 6.99, 12.406], [1.507, 3.139, 5.935], [9.418, 0.23, 5.766], [2.024, 8.442, 9.666], [2.141, 4.634, 5.696], [0.182, 6.115, 5.758], [6.086, 2.901, 9.916], [10.441, 2.784, 5.603], [6.279, 2.517, 5.739], [1.749, 6.162, 6.088], [7.219, 9.412, 6.618], [8.988, 1.961, 7.689], [3.666, 10.448, 11.711], [9.418, 1.077, 12.131], [2.459, 2.173, 5.038], [8.832, 9.543, 6.719], [6.338, 4.348, 12.052], [4.68, 8.238, 10.911], [8.404, 7.951, 10.372], [2.316, 8.121, 12.156], [9.32, 8.074, 6.322], [2.61, 7.685, 8.408], [4.846, 8.746, 6.079], [6.202, 2.205, 7.338], [6.778, 5.261, 6.54], [8.086, 8.26, 11.95], [9.443, 6.507, 6.694], [0.022, 1.257, 9.753], [6.789, 1.757, 12.145], [1.699, 2.822, 7.53], [9.465, 6.393, 8.326], [7.808, 2.2, 5.288], [1.167, 8.248, 11.012], [5.973, 6.126, 10.183], [3.26, 8.761, 5.855], [0.253, 6.936, 10.66], [5.09, 1.649, 5.023], [9.194, 1.832, 6.064], [2.994, 1.582, 9.637], [3.777, 8.875, 12.095], [9.324, 9.931, 8.217], [8.474, 5.451, 10.71], [3.969, 6.852, 8.721], [2.619, 8.9, 7.333], [6.53, 4.688, 8.039], [0.396, 9.644, 11.258], [5.822, 2.886, 11.504], [3.077, 2.262, 8.166], [6.088, 8.315, 6.985], [6.265, 6.781, 6.495], [9.316, 6.653, 9.935], [1.622, 1.5, 11.831], [3.602, 1.123, 5.508], [4.247, 2.516, 11.778], [8.343, 5.433, 6.195], [1.749, 6.509, 7.696], [7.455, 9.735, 12.007], [7.733, 8.468, 14.461], [5.746, 3.326, 8.416], [9.194, 0.9, 8.896], [5.173, 7.404, 9.643], [5.972, 8.356, 8.618], [3.092, 10.142, 5.005], [4.138, 3.494, 8.266], [6.852, 3.252, 16.136], [0.254, 7.949, 22.971], [0.303, 9.7, 24.926], [9.445, 8.023, 12.792], [1.669, 9.698, 23.451], [6.439, 1.018, 19.286], [2.324, 7.514, 18.972], [6.918, 2.692, 23.47], [1.574, 1.094, 20.079], [5.507, 0.947, 22.981], [2.334, 8.014, 20.816], [1.33, 3.953, 13.208], [9.51, 4.443, 24.562], [8.769, 0.378, 20.436], [8.362, 9.696, 24.991], [0.512, 4.426, 20.887], [9.455, 4.618, 17.458], [8.029, 4.442, 23.183], [3.841, 6.629, 21.025], [6.918, 6.193, 23.469], [3.105, 9.697, 24.986], [8.364, 6.196, 24.991], [1.669, 2.698, 23.448], [4.534, 0.075, 17.532], [5.537, 7.703, 20.776], [1.769, 5.624, 15.285], [4.786, 2.689, 17.377], [6.921, 9.694, 23.465], [1.302, 4.671, 18.984], [1.587, 9.865, 21.229], [5.548, 2.692, 24.942], [5.502, 4.441, 22.983], [1.668, 6.199, 23.451], [2.784, 7.949, 23.167], [6.986, 3.956, 19.114], [8.032, 7.944, 23.178], [9.508, 7.945, 24.561], [5.157, 4.409, 16.061], [6.738, 6.146, 21.352], [5.504, 7.938, 22.983], [8.362, 2.692, 24.995], [9.51, 0.945, 24.56], [5.549, 6.19, 24.942], [0.308, 3.273, 17.842], [0.252, 4.447, 22.97], [5.297, 0.554, 20.857], [10.367, 2.022, 19.407], [8.28, 9.798, 17.998], [0.305, 2.698, 24.927], [8.251, 2.379, 19.874], [9.158, 3.98, 20.634], [4.251, 4.446, 24.563], [5.547, 9.694, 24.932], [3.188, 5.747, 18.966], [6.944, 0.238, 15.89], [2.786, 0.946, 23.165], [6.813, 9.499, 21.206], [4.251, 7.945, 24.563], [6.607, 2.633, 21.319], [5.214, 6.397, 19.092], [6.487, 1.522, 17.231], [2.782, 4.45, 23.167], [0.304, 6.196, 24.928], [5.89, 7.557, 14.406], [0.257, 0.952, 22.969], [4.252, 0.945, 24.562], [6.734, 5.573, 17.005], [1.566, 2.764, 21.314], [8.035, 0.944, 23.175], [5.864, 4.462, 20.678], [3.106, 2.697, 24.978], [3.105, 6.199, 24.983], [2.933, 10.064, 17.079], [4.087, 4.022, 19.834], [1.321, 6.25, 21.316], [7.599, 9.186, 16.201], [2.376, 0.525, 15.815], [0.702, 8.288, 14.675], [1.885, 4.037, 14.785], [9.632, 6.026, 14.703], [9.147, 8.222, 16.323], [3.773, 5.266, 17.186], [3.754, 2.622, 18.767], [1.826, 10.158, 18.476], [4.234, 9.303, 20.725], [6.142, 8.099, 16.417], [9.64, 7.698, 14.671], [3.688, 1.409, 20.108], [6.788, 8.183, 19.12], [0.881, 3.039, 15.861], [3.058, 8.498, 16.479], [5.336, 5.752, 14.581], [8.22, 9.383, 19.694], [7.786, 4.17, 17.429], [4.548, 8.626, 13.482], [8.355, 2.266, 17.86], [9.411, 8.273, 20.013], [6.242, 7.02, 17.821], [2.122, 2.267, 18.336], [3.573, 3.552, 14.857]]}, "structure_after_r2SCAN": {"cell_angstrom": [10.5, 10.5, 30.0], "elements": "O Si Si O O Si Si O O Si O O O O O O Si Si O O O O O Si O O O O O Si O O Si Si Si O O O O O Si O Si O O Si O Si O O O O O O Si Si Si O Si O Si O O O O O Si Si Si O O O O O O O Hf O O Hf Hf O Hf O Hf O O Hf O O O Hf O O Hf O Hf O O Hf O O O O Hf O O O Hf Hf O O O Hf O Hf O Hf O O O Hf O Hf O Hf O O O Hf O O Hf O O Hf O Hf O O O Hf O O Tc O O Al O O Tc O O O Al O O O Tc O O O O O Tc Al O O O Al O O", "tags": "0111011010010010000011001111000001011000110100110100011000110100110110001221211212112121121222211112112222122112222121112112211212111221221121221111111111111111111111111111", "positions_angstrom": [[3.617, 1.126, 7.139], [0.291, 0.752, 11.278], [7.92, 0.746, 11.575], [7.973, 0.86, 9.954], [2.63, 7.328, 5.312], [6.976, 5.666, 11.354], [3.161, 1.403, 11.234], [6.095, 4.151, 5.549], [7.038, 7.0, 12.42], [1.507, 3.139, 5.935], [9.418, 0.23, 5.766], [2.012, 8.447, 9.654], [2.141, 4.634, 5.696], [0.182, 6.115, 5.758], [6.094, 2.908, 9.915], [10.441, 2.784, 5.603], [6.279, 2.517, 5.739], [1.749, 6.162, 6.088], [7.219, 9.412, 6.618], [8.988, 1.961, 7.689], [3.687, 10.445, 11.676], [9.427, 1.071, 12.128], [2.459, 2.173, 5.038], [8.832, 9.543, 6.719], [6.335, 4.354, 12.052], [4.692, 8.226, 10.919], [8.428, 7.946, 10.38], [2.338, 8.12, 12.144], [9.32, 8.074, 6.322], [2.61, 7.685, 8.408], [4.846, 8.746, 6.079], [6.202, 2.205, 7.338], [6.778, 5.261, 6.54], [8.103, 8.254, 11.954], [9.443, 6.507, 6.694], [0.03, 1.244, 9.748], [6.799, 1.759, 12.14], [1.699, 2.822, 7.53], [9.465, 6.393, 8.326], [7.808, 2.2, 5.288], [1.18, 8.243, 11.012], [5.987, 6.134, 10.185], [3.26, 8.761, 5.855], [0.266, 6.926, 10.667], [5.09, 1.649, 5.023], [9.194, 1.832, 6.064], [3.0, 1.58, 9.629], [3.791, 8.884, 12.092], [9.324, 9.931, 8.217], [8.476, 5.452, 10.72], [3.969, 6.852, 8.721], [2.619, 8.9, 7.333], [6.53, 4.688, 8.039], [0.393, 9.631, 11.26], [5.826, 2.887, 11.504], [3.077, 2.262, 8.166], [6.088, 8.315, 6.985], [6.265, 6.781, 6.495], [9.33, 6.642, 9.939], [1.635, 1.475, 11.82], [3.602, 1.123, 5.508], [4.255, 2.514, 11.77], [8.343, 5.433, 6.195], [1.749, 6.509, 7.696], [7.48, 9.733, 12.002], [7.78, 8.576, 14.48], [5.746, 3.326, 8.416], [9.199, 0.9, 8.896], [5.175, 7.404, 9.644], [5.972, 8.356, 8.618], [3.092, 10.142, 5.005], [4.138, 3.494, 8.266], [6.617, 3.438, 16.281], [-0.104, 8.053, 23.089], [-0.056, 9.804, 25.043], [9.455, 7.994, 12.805], [1.31, 9.803, 23.568], [6.261, 1.048, 19.367], [1.682, 7.621, 19.099], [6.559, 2.796, 23.587], [1.356, 1.275, 20.161], [5.148, 1.051, 23.098], [1.873, 8.128, 20.92], [1.219, 3.769, 13.266], [9.151, 4.547, 24.679], [8.562, 0.493, 20.618], [8.003, 9.8, 25.109], [0.199, 4.538, 21.013], [9.144, 4.782, 17.62], [7.67, 4.546, 23.3], [3.446, 6.812, 21.002], [6.559, 6.297, 23.587], [2.746, 9.801, 25.103], [8.005, 6.3, 25.109], [1.31, 2.802, 23.566], [4.492, 0.144, 17.45], [5.147, 7.893, 20.807], [2.02, 5.948, 14.631], [4.55, 2.813, 17.478], [6.562, 9.798, 23.582], [0.994, 4.825, 19.129], [1.251, 10.039, 21.288], [5.189, 2.796, 25.059], [5.144, 4.546, 23.1], [1.309, 6.303, 23.568], [2.425, 8.053, 23.284], [6.679, 4.052, 19.303], [7.674, 8.048, 23.295], [9.149, 8.049, 24.678], [4.918, 4.567, 16.211], [6.27, 6.252, 21.398], [5.145, 8.042, 23.1], [8.004, 2.796, 25.112], [9.151, 1.05, 24.678], [5.19, 6.295, 25.059], [0.069, 3.502, 17.929], [-0.106, 4.552, 23.087], [5.037, 0.717, 20.951], [10.122, 2.148, 19.468], [8.195, 9.818, 18.177], [-0.054, 2.802, 25.044], [8.002, 2.471, 19.994], [8.849, 4.069, 20.786], [3.892, 4.55, 24.681], [5.189, 9.799, 25.05], [2.84, 6.02, 18.948], [6.979, 0.447, 15.98], [2.428, 1.05, 23.282], [6.518, 9.63, 21.324], [3.892, 8.049, 24.681], [6.289, 2.665, 21.443], [4.564, 7.14, 18.868], [6.276, 1.651, 17.309], [2.424, 4.555, 23.285], [-0.055, 6.3, 25.045], [5.933, 7.656, 14.428], [-0.102, 1.056, 23.087], [3.894, 1.049, 24.679], [6.354, 5.718, 17.327], [1.287, 2.884, 21.422], [7.676, 1.049, 23.292], [5.539, 4.489, 20.878], [2.747, 2.802, 25.095], [2.747, 6.303, 25.1], [2.861, 10.119, 17.128], [3.841, 4.332, 19.821], [0.947, 6.358, 21.472], [7.63, 9.392, 16.207], [2.196, 0.524, 15.876], [0.793, 8.64, 14.512], [1.91, 4.287, 14.704], [9.831, 6.365, 14.986], [9.328, 8.754, 16.261], [3.327, 5.276, 17.188], [3.473, 2.883, 18.822], [1.876, 10.304, 18.578], [3.928, 9.519, 20.834], [6.211, 8.274, 16.421], [9.759, 8.006, 14.688], [3.495, 1.679, 20.174], [6.644, 8.242, 19.291], [0.871, 3.71, 16.021], [2.936, 8.509, 16.643], [5.322, 5.901, 14.732], [7.978, 9.521, 19.874], [7.481, 4.323, 17.64], [4.568, 8.676, 13.484], [8.079, 2.425, 18.0], [9.126, 8.42, 20.355], [5.973, 7.318, 17.883], [1.859, 2.443, 18.409], [3.54, 3.644, 14.822]]}, "run_times": ["melt and quench of 2 cells with the learned potential PET-MAD, 64 runs (172 atoms): 3,551 to 6,414 s each on 4 vCPUs (AMD EPYC, Intel Xeon).", "r²SCAN relaxation, 128 runs (172 atoms): 168 to 1,793 s each on 16 vCPUs (AMD EPYC, Intel Xeon).", "HSE06 single point, 2 runs (172 atoms): 1,101 to 1,253 s each on 16 vCPUs (AMD EPYC, Intel Xeon)."]}